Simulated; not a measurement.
{"formula": "Ba4SnP4", "space_group": "P4_2/nmc", "property": "phonon spectrum", "method": {"name": "harmonic phonons by finite displacements in r²SCAN+rVV10", "program": "The DFT code for the forces and phonopy 4.13 for the interpolation, with our own scripts for the force constants and sums", "known_error": "In our tests of r²SCAN on insulators without moments, the highest optical frequency at Γ, without any longitudinal shift, was typically 1.3% from the measured one (91 crystals) and the entropy at 298 K 1.2% (62), with nine in ten within about 6 and 4%, but one soft polar mode was 30% too low."}, "notes": ["The force constants are from frozen waves at 6 distinct wavevectors, on a superlattice that is at least 13 Å across.", "The LO–TO splitting is from Born charges and ε∞ found by perturbation theory with r²SCAN.", "The optical frequencies at Γ are without the shift of the longitudinal modes.", "The sums over the modes are given whether or not the crystal survives to each temperature, and leave out anharmonicity and thermal expansion.", "An instability between the calculated wavevectors could be missed, as could a weak one to a uniform strain.", "The Debye temperature is that of a Debye spectrum with the same mean frequency, and can lie far from the usual one, which rests on the sound waves.", "The dispersion's lines are in the reciprocal axes of the conventional cell, and run from Γ up to the wave that doubles the primitive cell. A point with * is interpolated, which is least sure for the lowest branches, and can make a real mode imaginary. At ζ = 0 the longitudinal modes have their shift for that direction.", "The values leave out spin–orbit coupling."], "caution": "The crystal's structure or ground state is in some doubt; see the notes after the results.", "values": {"has_imaginary_modes": false, "highest_frequency_cm-1": 327, "optical_frequencies_at_gamma_cm-1": [50, 56, 58, 58, 60, 60, 61, 62, 66, 66, 70, 70, 72, 75, 87, 87, 93, 93, 93, 107, 112, 120, 120, 120, 120, 127, 129, 129, 130, 132, 132, 133, 146, 158, 163, 163, 163, 169, 170, 180, 180, 200, 200, 286, 289, 289, 290, 290, 307, 309, 316], "highest_longitudinal_frequency_at_gamma_cm-1": 327, "frequencies_at_zone_boundary_cm-1": {"X": [35, 35, 43, 43, 53, 53, 62, 62, 63, 63, 66, 66, 69, 69, 70, 70, 78, 78, 89, 89, 90, 90, 106, 106, 122, 122, 128, 128, 129, 129, 131, 131, 135, 135, 138, 138, 165, 165, 170, 170, 171, 171, 189, 189, 196, 196, 288, 288, 290, 290, 310, 310, 318, 318], "M": [36, 36, 39, 39, 51, 51, 52, 52, 65, 65, 70, 70, 74, 74, 80, 80, 82, 82, 86, 86, 89, 89, 99, 99, 123, 123, 128, 128, 129, 129, 131, 131, 139, 139, 140, 140, 166, 166, 168, 168, 170, 170, 188, 188, 190, 190, 287, 287, 290, 290, 311, 311, 316, 316], "Z": [36, 36, 43, 43, 49, 49, 51, 51, 52, 52, 58, 58, 74, 74, 77, 77, 82, 82, 84, 84, 88, 88, 110, 110, 120, 120, 132, 132, 135, 135, 139, 139, 140, 140, 142, 142, 164, 164, 176, 176, 176, 176, 195, 195, 202, 202, 290, 290, 290, 290, 298, 298, 320, 320], "R": [39, 39, 44, 44, 48, 48, 52, 52, 60, 60, 68, 68, 69, 69, 75, 75, 82, 82, 84, 84, 92, 92, 105, 105, 125, 125, 128, 128, 135, 135, 135, 135, 144, 144, 145, 145, 164, 164, 172, 172, 182, 182, 188, 188, 201, 201, 290, 290, 293, 293, 300, 300, 319, 319], "A": [47, 47, 47, 47, 47, 47, 55, 55, 63, 63, 63, 63, 69, 69, 74, 74, 83, 83, 83, 83, 89, 89, 103, 103, 131, 131, 131, 131, 133, 133, 140, 140, 140, 140, 149, 149, 161, 161, 173, 173, 184, 184, 184, 184, 199, 199, 287, 287, 302, 302, 302, 302, 316, 316]}, "dispersion_cm-1": {"(ζ, 0, 0)": {"ζ = 0": [0, 0, 0, 50, 56, 58, 58, 60, 61, 62, 63, 66, 68, 70, 70, 72, 75, 87, 87, 93, 93, 93, 107, 112, 120, 120, 120, 127, 127, 129, 130, 132, 132, 133, 133, 146, 158, 163, 163, 169, 170, 180, 180, 195, 200, 200, 286, 289, 290, 290, 307, 309, 316, 322], "ζ = 1/4*": [18, 24, 34, 51, 52, 54, 56, 59, 61, 61, 66, 67, 68, 69, 69, 74, 81, 85, 86, 87, 92, 95, 106, 107, 121, 121, 125, 128, 128, 129, 131, 133, 133, 133, 134, 144, 161, 165, 167, 168, 170, 178, 182, 195, 197, 199, 286, 289, 289, 290, 307, 311, 316, 321], "ζ = 1/2": [35, 35, 43, 43, 53, 53, 62, 62, 63, 63, 66, 66, 69, 69, 70, 70, 78, 78, 89, 89, 90, 90, 106, 106, 122, 122, 128, 128, 129, 129, 131, 131, 135, 135, 138, 138, 165, 165, 170, 170, 171, 171, 189, 189, 196, 196, 288, 288, 290, 290, 310, 310, 318, 318]}, "(ζ, ζ, 0)": {"ζ = 0": [0, 0, 0, 50, 56, 58, 58, 60, 61, 62, 63, 66, 68, 70, 70, 72, 75, 87, 87, 93, 93, 93, 107, 112, 120, 120, 120, 127, 127, 129, 130, 132, 132, 133, 133, 146, 158, 163, 163, 169, 170, 180, 180, 195, 200, 200, 286, 289, 290, 290, 307, 309, 316, 322], "ζ = 1/4*": [23, 24, 46, 52, 52, 54, 55, 58, 59, 63, 65, 66, 67, 68, 73, 78, 83, 84, 84, 86, 89, 95, 101, 106, 121, 127, 127, 128, 129, 129, 130, 130, 134, 134, 135, 142, 162, 165, 168, 169, 169, 176, 183, 194, 195, 195, 286, 289, 289, 290, 308, 313, 315, 320], "ζ = 1/2": [36, 36, 39, 39, 51, 51, 52, 52, 65, 65, 70, 70, 74, 74, 80, 80, 82, 82, 86, 86, 89, 89, 99, 99, 123, 123, 128, 128, 129, 129, 131, 131, 139, 139, 140, 140, 166, 166, 168, 168, 170, 170, 188, 188, 190, 190, 287, 287, 290, 290, 311, 311, 316, 316]}, "(0, 0, ζ)": {"ζ = 0": [0, 0, 0, 50, 56, 58, 58, 60, 60, 61, 63, 66, 66, 70, 70, 72, 75, 87, 87, 93, 93, 93, 107, 112, 120, 120, 120, 120, 129, 129, 130, 132, 132, 133, 146, 157, 158, 163, 163, 163, 170, 180, 180, 200, 200, 213, 286, 289, 289, 290, 290, 307, 316, 327], "ζ = 1/4*": [24, 24, 42, 48, 48, 49, 54, 54, 55, 59, 60, 60, 67, 70, 73, 73, 76, 84, 88, 90, 90, 94, 106, 116, 119, 119, 129, 129, 133, 133, 133, 133, 135, 135, 145, 150, 157, 168, 169, 169, 172, 179, 189, 197, 197, 210, 289, 289, 289, 291, 291, 305, 317, 324], "ζ = 1/2": [36, 36, 43, 43, 49, 49, 51, 51, 52, 52, 58, 58, 74, 74, 77, 77, 82, 82, 84, 84, 88, 88, 110, 110, 120, 120, 132, 132, 135, 135, 139, 139, 140, 140, 142, 142, 164, 164, 176, 176, 176, 176, 195, 195, 202, 202, 290, 290, 290, 290, 298, 298, 320, 320]}}, "density_of_states": {"bin_width_cm-1": 20, "percent_of_modes": [0, 3, 13, 14, 10, 4, 17, 6, 9, 8, 1, 0, 0, 0, 8, 6, 1]}, "mean_frequency_cm-1": 138, "mean_frequency_by_element_cm-1": {"Ba": 79, "Sn": 142, "P": 195}, "debye_temperature_of_the_mean_frequency_K": 264, "widest_gap_cm-1": 73, "branch_groups": [{"branches": 46, "range_cm-1": [0, 213], "kinetic_energy_percent": {"Ba": 52, "P": 37, "Sn": 11}}, {"branches": 8, "range_cm-1": [286, 327], "kinetic_energy_percent": {"P": 87, "Sn": 12}}], "zero_point_energy_meV_per_atom": 25.6, "vibrational_free_energy_meV_per_atom": {"50 K": 24, "100 K": 18, "200 K": -7, "298 K": -43, "600 K": -199, "1000 K": -464}, "vibrational_entropy_J_per_K_mol_atoms": {"50 K": 6.7, "100 K": 16.7, "200 K": 30.9, "298 K": 40.2, "600 K": 57.2, "1000 K": 69.8}, "isochoric_heat_capacity_J_per_K_mol_atoms": {"50 K": 10.7, "100 K": 18.0, "200 K": 22.5, "298 K": 23.8, "600 K": 24.6, "1000 K": 24.8}, "isochoric_specific_heat_at_298_K_J_per_g_K": 0.27, "mean_on_site_force_constant_N_per_m": {"Ba": 60, "Sn": 185, "P": 80}, "rms_displacement_along_one_axis_at_298_K_Å": {"Ba": 0.118, "Sn": 0.099, "P": 0.118}, "rms_displacement_along_one_axis_at_0_K_Å": {"Ba": 0.043, "Sn": 0.038, "P": 0.059}, "rms_displacement_by_axis_at_298_K_Å": {"Ba": {"c": 0.127, "perpendicular to c": 0.113}, "Sn": {"c": 0.092, "perpendicular to c": 0.102}, "P": {"c": 0.129, "perpendicular to c": 0.112}}}, "structure": {"origin_choice": 2, "cell": {"a": 9.259, "c": 6.888}, "sites": [["Ba", "8g", 0.25, 0.021, 0.5767], ["Sn", "2a", 0.75, 0.25, 0.75], ["P", "8g", 0.25, 0.5231, 0.0434]], "relaxed_in": "r²SCAN+rVV10", "starting_structure": "a calculated one from the Alexandria database"}, "ground_state": {"method": "r²SCAN+rVV10", "program": "dft", "energy_above_hull_meV_per_atom": 32, "magnetic_order": "none"}, "notes_on_the_results": {"notes": ["The zone's boundary is listed only where a wave doubles the cell. The softest mode there has 71% of its kinetic energy on Ba, 16% on Sn and 13% on P, and moves the atoms mostly along c.", "The remaining notes are on the crystal's structure and ground state.", "At its size, the gap in r²SCAN+rVV10 is typically 20 to 40% too narrow, by our tests, and can be under half the real one."]}, "run_times": {"this_property": ["r²SCAN+rVV10 single point, 40 runs: from 14 s (18 atoms, 128 k-points) to 93 s (36 atoms, 64 k-points) on 16 vCPUs (AMD EPYC), summing to 38 min.", "r²SCAN DFPT permittivity and Born charges with their ground state (18 atoms, 72 k-points, further k-points of its own for the field's response): 67 s on 16 vCPUs (AMD EPYC).", "phonopy, phonon spectrum and thermal properties from given force constants (18 atoms): 4 s on 4 vCPUs (Intel Xeon).", "phonopy, phonon density of states from given force constants (18 atoms): 3 s on 4 vCPUs (Intel Xeon).", "phonopy, phonon dispersion from given force constants (18 atoms): 3 s on 4 vCPUs (Intel Xeon).", "Together these used 10 vCPU-hours."]}}